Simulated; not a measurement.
{"formula": "C20H24BrNO3", "space_group": "P1", "property": "orbital make-up of the electronic states", "method": {"name": "r²SCAN+rVV10, with Löwdin's projections of the states", "program": "our DFT code", "known_error": "In our tests on 61 crystals, our DFT code and VASP agreed within 0.05 eV on a centre and 1 point on a share nine times in ten, but another choice of orbitals often changes a share by 10 to 60% of itself, and typically moves a centre by 0.1 eV, or by 0.3 for an early metal's d and 0.7 for a metal's p."}, "notes": ["Our DFT code projects the states on free atoms' orbitals, made orthogonal by Löwdin's method, and our own script averages over energy, so counts and shares are approximate.", "A shell's centre is the mean energy of the middle 80% of its filled states, over all its element's atoms, and its marks are the means around their 10% and 90% points. Its count includes its share of the bonds, so a formally empty shell has one too.", "What a shell has below the lowest energy that is counted, as in the 2s bands of N, O and F, is left out, so its count can be short.", "Energies are from the valence-band top, and states are counted down to −12 eV. A shell may have gaps between its marks, so its centre is a mean and needn't be a level. Weight in a distant band can pull a mark far out, and the centre too.", "The shares of the highest filled and the lowest empty state are means over any states that are degenerate with them. Those within 0.3 eV can differ, since a flatter band nearby can outweigh that state.", "The rest of the states lies in shells that aren't named, such as most elements' outer s, or in no orbital, as between the atoms.", "These states are calculated without spin–orbit coupling, which would split Br 4p.", "The remaining notes are on the crystal's structure and ground state.", "In a crystal of molecules, the gap in r²SCAN+rVV10 was typically 35 to 45% narrower than by G₀W₀ in our tests."], "values": {"filled_shells": {"C 2p": {"electrons_per_atom": 2.8, "centre_eV": -4.55, "lower_mark_eV": -8.9, "upper_mark_eV": -1.4}, "H 1s": {"electrons_per_atom": 0.7, "centre_eV": -4.74, "lower_mark_eV": -9.4, "upper_mark_eV": -2.0}, "O 2p": {"electrons_per_atom": 4.5, "centre_eV": -3.73, "lower_mark_eV": -7.8, "upper_mark_eV": -0.4}, "N 2p": {"electrons_per_atom": 3.7, "centre_eV": -3.56, "lower_mark_eV": -9.6, "upper_mark_eV": -0.7}, "Br 4p": {"electrons_per_atom": 5.0, "centre_eV": -2.24, "lower_mark_eV": -5.4, "upper_mark_eV": -0.7}}, "shares_within_0.3_eV_of_the_valence_band_top_percent": {"O 2p": 57, "C 2p": 31, "Br 4p": 5, "N 2p": 2, "H 1s": 2, "the rest": 3}, "shares_within_0.3_eV_of_the_conduction_band_bottom_percent": {"C 2p": 75, "O 2p": 15, "N 2p": 4, "Br 4p": 2, "the rest": 4}, "shares_of_the_highest_filled_state_percent": {"O 2p": 67, "C 2p": 26, "H 1s": 2, "Br 4p": 1, "the rest": 3}, "shares_of_the_lowest_empty_state_percent": {"C 2p": 75, "O 2p": 14, "N 2p": 4, "Br 4p": 3, "the rest": 4}}, "structure": {"cell": {"a": 4.95, "b": 5.403, "c": 17.38, "alpha": 99.06, "beta": 93.09, "gamma": 100.44}, "sites": [["C", "1a", 0, 0, 0], ["C", "1a", -0.0076, 0.9726, 0.5413], ["C", "1a", 0.0329, 0.1124, 0.6174], ["C", "1a", 0.06, 0.2915, 0.8981], ["C", "1a", 0.1227, 0.7649, 0.522], ["C", "1a", 0.2029, 0.0453, 0.6733], ["C", "1a", 0.2938, 0.6967, 0.5773], ["C", "1a", 0.3294, 0.8377, 0.6524], ["C", "1a", 0.3923, 0.8293, 0.3233], ["C", "1a", 0.5366, 0.2292, 0.4247], ["C", "1a", 0.632, 0.0362, 0.3613], ["C", "1a", 0.6902, 0.2378, 0.2417], ["C", "1a", 0.7394, 0.5291, 0.1396], ["C", "1a", 0.7987, 0.8329, 0.0426], ["C", "1a", 0.7982, 0.1674, 0.3051], ["C", "1a", 0.8192, 0.0467, 0.4826], ["C", "1a", 0.8586, 0.1313, 0.9426], ["C", "1a", 0.8719, 0.3782, 0.1915], ["C", "1a", 0.9154, 0.4263, 0.8422], ["C", "1a", 0.942, 0.6987, 0.0987], ["H", "1a", 0.0621, 0.5493, 0.8132], ["H", "1a", 0.0784, 0.8417, 0.1425], ["H", "1a", 0.0759, 0.5847, 0.0672], ["H", "1a", 0.0899, 0.6533, 0.4639], ["H", "1a", 0.1374, 0.1442, 0.0433], ["H", "1a", 0.1324, 0.883, 0.9687], ["H", "1a", 0.1845, 0.1682, 0.8659], ["H", "1a", 0.206, 0.4328, 0.94], ["H", "1a", 0.2345, 0.1513, 0.7323], ["H", "1a", 0.2633, 0.9087, 0.2846], ["H", "1a", 0.2682, 0.7531, 0.3669], ["H", "1a", 0.3965, 0.5372, 0.5621], ["H", "1a", 0.4682, 0.6735, 0.2892], ["H", "1a", 0.4695, 0.2089, 0.227], ["H", "1a", 0.5909, 0.3903, 0.0974], ["H", "1a", 0.6075, 0.6386, 0.1739], ["H", "1a", 0.6665, 0.9487, 0.0746], ["H", "1a", 0.6582, 0.6899, -0.0005], ["H", "1a", 0.7151, 0.9878, 0.9006], ["H", "1a", 0.731, 0.2533, 0.9739], ["H", "1a", 0.7811, 0.2877, 0.7971], ["H", "1a", 0.7864, 0.5454, 0.8738], ["H", "1a", 0.9299, 0.2723, 0.632], ["H", "1a", 1.0192, 0.2187, 0.3207], ["O", "1a", 0.1173, 0.3707, 0.1915], ["O", "1a", 0.367, 0.3576, 0.4124], ["O", "1a", 0.8142, 0.9259, 0.409], ["N", "1a", 0.6684, 0.2216, 0.4958], ["Br", "1a", 0.5526, 0.7356, 0.7291]], "relaxed_in": "r²SCAN+rVV10", "starting_structure": "a measured one from the Crystallography Open Database"}, "ground_state": {"method": "r²SCAN+rVV10", "program": "our DFT code", "energy_above_hull_meV_per_atom": 188, "magnetic_order": "none"}, "notes_on_the_results": {"notes": ["The remaining notes are on the crystal's structure and ground state.", "Its volume ends 9% smaller than in the measured structure from which it began. The calculation leaves out thermal and zero-point expansion."]}, "run_times": {"this_property": ["Our DFT code, r²SCAN+rVV10 single point with density of states (49 atoms, 75 k-points, 528-point k-mesh for the density of states): 2.9 min on 16 vCPUs (AMD EPYC)."]}}